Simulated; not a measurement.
{"property": "binding of a point defect to a dislocation", "host": "GaP", "host_structure": "zinc-blende", "dislocation": "90° Shockley partial", "burgers_vector": "1/6⟨112⟩, 2.23 Å long", "line": "⟨110⟩", "glide_plane": "{111}", "core": "Ga core", "form": "glide set, with the double-period reconstruction", "defect": "interstitial Zn", "series": ["Interstitials at the 90° Shockley partial (Ga core; double period) in GaP, by defect", "Interstitial Zn at the dislocations of GaP, by dislocation"], "definition": "The defect's energy in the perfect crystal less that at its best place found at the core, each over the same cell without it, so that a positive value means attraction. The defect is defined by the atoms added and removed, and may take any shape. The main value has the Fermi level at the middle of each method's own gap, and on each side the charge that HSE06 makes stable there, among those found. The cores' own bands keep their filling.", "cell": "A periodic cell of 576 atoms, 15.4 Å long along the line, has two straight dislocations of opposite sign, joined by a ribbon of intrinsic stacking fault. Each lies 19 Å from the nearest other, and the cell was strained to cancel its mean stress, except along the line. The two cores are chemically unlike, and can carry opposite charges, which shifts each one's electrostatic potential. One dislocation takes the defect.", "method": "Plane-wave PAW DFT in our DFT code, at 0 K, with no vibrations or spin–orbit coupling. Every run has a cutoff of 330 eV (the middle of its fade, and below the program's default for many elements) and Gaussian smearing of 0.01 eV. r²SCAN relaxed the structures, at its own lattice. The values in HSE06 and a dielectric-dependent r²SCAN hybrid (10.7% exact exchange, which is 1/ε∞ in r²SCAN) are single points on those. Each supercell's energy follows our DFT code's search for lower electronic states, magnetic ones included. The reference is a perfect supercell of 576 atoms with the same length along the line. Forces are under 0.02 eV/Å, at the k-point (¼, ¼, ¼). Charged cells have Kumagai and Oba's correction, with r²SCAN's static permittivity (a mean of 11.4), and the two cells are aligned by the potential at the atoms farthest from the cores. A charge counts only where our own test finds its carriers bound to the defect, and not spread through the cell or along a core. A carrier that only a hybrid's own relaxation would trap is missed.", "search": "At the core the learned potential PET-MAD made 96 relaxations, from unlike hollows and other places and from random leaps. At each charge of the main search another learned potential relaxed 76 starts. In 168 more in all, the interstitial had changed places with a near atom. DFT relaxed 24 structures: the lowest of those, and at other charges its own lowest and some with a bond opened. The perfect crystal was searched likewise, with 10 in DFT.", "known_errors": "This kind of calculation missed its small check against measurements. In Si, r²SCAN binds neutral O 44% and neutral B 90% more strongly than measured, and neutral Au 53% more weakly, though measurements average over sites. A weaker check of sites, mostly against images of nitride alloys, passed with 9 of 10: in eight cases in GaN, AlN and diamond (four from one experiment) r²SCAN puts the solute on the observed side of the core, as its size alone would, and in GaN it picks the dislocation that gathers more Al, but not the one that gathers more Mg. Binding energies in other hosts, and the charge levels, are unchecked. In 15 repeats, a cell with 1.8 times the atoms changed r²SCAN's binding by 0.025 eV (3%) on average, and by up to 0.08 eV (20%) for a charged dopant in GaAs. In 5, a longer line changed it by 0.016 eV (1%) on average. In 29 random cases, two searches from different seeds, one twice as wide and neither with exchanges of atoms, gave main values within 0.05 eV in 25. For a vacancy and an interstitial in SiC they differed by 0.6 and 0.7 eV (19 and 66%). In 6 cases the energy at some charge differed by over 0.1 eV, so the other charges and the levels are less sure. On 67 bindings in 14 semiconductors, r²SCAN in VASP differed by 0.024 eV (2%) on average, and at most by 0.18 eV (43%), for Cu in InP. That leaves out five in which VASP ended in another spin state, and those in which it gave no value. In 58 tests of r²SCAN, PBEsol and RPBE on small cells, these settings gave forces within 0.5% of those at 600 eV with the default cores.", "doubts": ["A charged defect's binding here includes the electrostatic potential of a charged line, which depends on the distance to the other core, and in a real crystal on its screening.", "Some of these results are doubtful; see the notes after them."], "charge": {"at_the_core": 2, "in_the_perfect_crystal": 2}, "binding_energy_eV": {"r²SCAN": 1.63, "HSE06": 1.61, "dielectric-dependent r²SCAN hybrid": 1.66}, "agreement": "All find attraction. They span 0.05 eV, or 3% of their mean size.", "second_code": {"about": "r²SCAN single points on the same structures and k-points, in VASP at 520 eV with its own PAW files and from the same starting moments, with the charge +2 on both sides.", "binding_eV": {"VASP": 1.65, "our DFT code": 1.63}}, "by_charge": {"+3": {"r²SCAN at the core": "3 P + 1 Ga at 2.29–2.77 Å, 1.0 μB, but not stable while the clean core is neutral, so the core itself may hold these carriers", "r²SCAN in the perfect crystal": "not calculated"}, "+2": {"r²SCAN at the core": "2 P + 3 Ga at 2.33–2.58 Å, 0.0 μB", "r²SCAN in the perfect crystal": "4 P + 6 Ga at 2.40–2.85 Å, 0.0 μB", "binding_eV": {"r²SCAN": 1.63, "HSE06": 1.61}}, "+1": {"r²SCAN at the core": "4 P + 1 Ga at 2.31–2.71 Å, 1.0 μB", "r²SCAN in the perfect crystal": "4 P + 6 Ga at 2.41–2.83 Å, 1.0 μB", "binding_eV": {"r²SCAN": 1.2}}, "0": {"r²SCAN at the core": "4 P + 1 Ga at 2.32–2.71 Å, 0.0 μB", "r²SCAN in the perfect crystal": "4 P + 1 Ga at 2.23–2.52 Å, 0.0 μB", "binding_eV": {"r²SCAN": 1.66, "HSE06": 1.74}}, "−2": {"r²SCAN at the core": "changes the other dislocation's bonds, probably by passing carriers to it", "r²SCAN in the perfect crystal": "leaves electrons in a band"}}, "charge_levels": {"about": "Transitions between the charges that count, in eV above the perfect crystal's valence edge, so with no shallow, hydrogen-like ones. HSE06 has only the charges that r²SCAN makes stable, or nearly so, in or near its gap, at the core or in the crystal. The core's are given only within the window in which the clean core stays neutral, as judged by the clean array's bands and by opening a bond to trap two carriers.", "r²SCAN": {"crystal's_gap": 1.85, "in_the_perfect_crystal": {"+2/0": 0.95}, "window": [0.45, 1.27], "at_the_core": {"+2/0": 0.94}, "binding_eV_with_the_Fermi_level_at_the_window's_ends": [1.63, 1.66]}, "HSE06": {"crystal's_gap": 2.23, "in_the_perfect_crystal": {"+2/0": 1.26}, "window": [0.75, 1.72], "at_the_core": {"+2/0": 1.19}, "binding_eV_with_the_Fermi_level_at_the_window's_ends": [1.61, 1.74]}}, "by_place": {"about": "r²SCAN's binding at each unlike place that it relaxed, with the charge +2 there and in the perfect crystal.", "columns": ["x from the core's middle (Å)", "y", "the clean site's volume (% over the crystal's)", "nearest atoms", "binding (eV)"], "rows": [[0.8, 1.0, 1.1, "2 P + 3 Ga at 2.33–2.58 Å", 1.63], [-1.0, 1.0, 0.7, "2 P + 3 Ga at 2.33–2.58 Å", 1.62], [-0.1, 0.7, 2.0, "3 P at 2.28–2.30 Å", 1.61], [0.0, 0.7, 1.6, "3 P + 1 Ga at 2.28–2.76 Å", 1.59], [0.2, -2.6, 4.7, "4 P + 1 Ga at 2.32–2.80 Å", 1.01], [0.6, -2.6, 4.9, "3 P + 1 Ga at 2.26–2.70 Å", 0.9]]}, "structures_in_r²SCAN": {"about": "Of the main states. Atoms are given in Å from the guest, with z along the line, and at the core y normal to {111}. The crystal's nearest neighbours are 2.36 Å apart. An interstitial's clean site is the six nearest atoms of the clean cell. A Löwdin charge depends on its basis, and suits only a comparison of the two places.", "clean_core": {"period_ang": 7.71, "in_7.71_ang_of_line": {"rings_of_3_4_5_or_7_atoms": {"5": 4, "7": 8}, "atoms_without_their_four_usual_neighbours": {"Ga bonded to 1 Ga and 3 P": 4}}, "shortest_and_longest_bonds_ang": {"Ga–P": [2.31, 2.51], "Ga–Ga": [2.46, 2.46]}, "least_and_greatest_bond_angle_deg": [93, 137]}, "at_the_core": {"ang_from_the_core's_middle": 1.3, "side": "the extra half-plane's (compressed)", "clean_site's_Voronoi_volume_percent_over_the_crystal's": 1.1, "electron's_potential_energy_at_the_clean_site_over_the_far_atoms'_eV": 0.65, "nearest_atoms": "2 P + 3 Ga at 2.33–2.58 Å", "host_atoms_that_moved_over_0.3_bonds": 0, "Lowdin_charge_e": 1.3, "moment_added_to_the_cell_muB": 0.0, "charge_correction_eV": 0.26, "atoms": ["Zn 0.00 0.00 0.00", "P -1.80 -1.35 0.62", "Ga 2.14 -0.23 1.00", "P -0.89 1.94 -1.12", "Ga -0.64 -0.32 2.46", "Ga -1.70 -0.34 -1.91", "Ga 1.33 2.78 -1.10", "P 2.41 2.07 0.86", "P 3.04 -1.22 -0.98", "P -0.92 1.99 2.73", "Ga -1.99 2.77 0.81", "P -0.11 -1.25 -3.33", "Ga 2.11 -0.46 -2.98", "Ga -1.06 -3.64 0.81", "Ga -3.99 -0.44 0.92", "Ga 1.28 2.79 2.78"]}, "in_the_perfect_crystal": {"nearest_atoms": "4 P + 6 Ga at 2.40–2.85 Å", "host_atoms_that_moved_over_0.3_bonds": 0, "Lowdin_charge_e": 1.44, "moment_added_to_the_cell_muB": 0.0, "charge_correction_eV": 0.26, "atoms": ["Zn 0.00 0.00 0.00", "P 2.26 0.80 0.00", "P 0.00 -2.40 0.00", "P -1.14 0.80 -1.96", "P -1.14 0.80 1.96", "Ga 1.16 1.64 -2.01", "Ga 2.32 -1.64 0.00", "Ga 1.16 1.65 2.01", "Ga -1.17 -1.64 -2.01", "Ga -1.17 -1.64 2.01", "Ga -2.33 1.65 0.00"]}}, "notes_on_the_results": {"doubts": ["With the guest taken out again, the dislocation relaxed up to 0.07 eV below the clean cell in r²SCAN. In every method such a fall is taken off the binding of each state whose core has changed in that way, which the main one's hasn't. A state that is only about halfway there is unsure by the whole fall, and a level includes any difference between its two charges' falls."]}, "run_times": ["r²SCAN relaxation of the host alone in the dipole's cell, with a search for lower electronic states, in our DFT code (576 atoms): 44 s on one H200.", "a search of a defect's sites and shapes, with the learned potential PET-MAD, 2 runs (576 atoms): 224 to 288 s each on 16 vCPUs (Intel Xeon).", "r²SCAN relaxation of the defect in the dipole's cell, with a search for lower electronic states, in our DFT code, 24 runs (577 atoms): 46 to 162 s each on one H100.", "relaxations with a learned potential, and not DFT, 14 runs (577 atoms): 4 to 22 s each on one shared H100.", "r²SCAN relaxation of the host after the guest has left, in the dipole's cell, with a search for lower electronic states, in our DFT code, 5 runs (576 atoms): 44 to 82 s each on one H100.", "HSE06 single point of the defect in the dipole's cell, with a search for lower electronic states, in our DFT code, 3 runs (577 atoms): 90 to 92 s each on one H100.", "HSE06 single point of the host alone in the dipole's cell, with a search for lower electronic states, in our DFT code (576 atoms): 79 s on one H200.", "HSE06 single point of the host after the guest has left, in the dipole's cell, with a search for lower electronic states, in our DFT code (576 atoms): 87 s on one H100.", "r²SCAN relaxation of carriers that the clean core traps, in the dipole's cell, with a search for lower electronic states, in our DFT code, 2 runs (576 atoms): 54 to 75 s each on one H200.", "HSE06 single point of carriers that the clean core traps, in the dipole's cell, with a search for lower electronic states, in our DFT code (576 atoms): 81 s on one H200.", "dielectric-dependent r²SCAN hybrid single point of the defect in the dipole's cell, with a search for lower electronic states, in our DFT code (577 atoms): 119 s on one H100.", "dielectric-dependent r²SCAN hybrid single point of the host alone in the dipole's cell, with a search for lower electronic states, in our DFT code (576 atoms): 105 s on one H200.", "r²SCAN relaxation of the host alone in the perfect supercell, with a search for lower electronic states, in our DFT code (576 atoms): 35 s on one H200.", "r²SCAN relaxation of the defect in the perfect supercell, with a search for lower electronic states, in our DFT code, 10 runs (577 atoms): 41 to 66 s each on one H100.", "HSE06 single point of the defect in the perfect supercell, with a search for lower electronic states, in our DFT code, 3 runs (577 atoms): 89 to 97 s each on one H100.", "HSE06 single point of the host alone in the perfect supercell, with a search for lower electronic states, in our DFT code (576 atoms): 79 s on one H200.", "dielectric-dependent r²SCAN hybrid single point of the defect in the perfect supercell, with a search for lower electronic states, in our DFT code (577 atoms): 120 s on one H100.", "dielectric-dependent r²SCAN hybrid single point of the host alone in the perfect supercell, with a search for lower electronic states, in our DFT code (576 atoms): 112 s on one H200."]}